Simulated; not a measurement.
{"formula": "LaMgMnSnO6", "space_group": "Pc", "property": "band gap and magnetic moments under pressure", "method": {"name": "r²SCAN+U (U = 1.7 eV on Mn), from cells of slightly less and more volume with the shape and atoms relaxed, at 0 K", "program": "dft", "known_error": "In our tests of r²SCAN on nine mostly stiff crystals without moments, the gap's dE/d ln V was on average 1.0 eV from the measured one and its dE/dP 7 meV per GPa, though a soft crystal's error per GPa can be many times that, and those tests say nothing of a magnet's slopes."}, "notes": ["The slopes leave out spin–orbit coupling, which can change them.", "The remaining notes are on the crystal's structure and ground state.", "In our tests on oxides, the gap in r²SCAN with a U missed measured ones by 0.5 eV on average, and was about as often too wide as too narrow.", "r²SCAN+U can choose the wrong magnetic order, or give one to a crystal that really has none."], "values": {"gap_slope_with_pressure_meV_per_GPa": -30.0, "gap_slope_with_log_volume_eV": 4.14, "least_direct_gap_slope_with_log_volume_eV": 4.14, "log_moment_slope_with_log_volume": 0.26, "hydrostatic_bulk_modulus_GPa": 138}, "structure": {"cell": {"a": 5.31, "b": 5.493, "c": 9.609, "beta": 121.31}, "sites": [["Mg", "2a", 0, 0.1896, 0], ["La", "2a", 0.4451, 0.289, 0.4916], ["Mn", "2a", 0.2043, 0.2499, 0.7429], ["Sn", "2a", 0.7152, 0.2496, 0.2429], ["O", "2a", 0.0621, 0.0136, 0.308], ["O", "2a", 0.3404, 0.458, 0.1854], ["O", "2a", 0.4063, 0.0249, 0.6757], ["O", "2a", 0.6342, 0.2848, 1.0127], ["O", "2a", 0.8585, 0.1894, 0.4822], ["O", "2a", 0.9869, 0.4414, 0.8184]], "relaxed_in": "r²SCAN+U (U = 1.7 eV on Mn)", "starting_structure": "a guess, made by putting other elements into a known structure and scaling its cell"}, "ground_state": {"method": "r²SCAN+U", "program": "dft", "energy_above_hull_meV_per_atom": 127, "band_gap_eV": 1.69, "band_gap_with_spin_orbit_eV": 1.68, "magnetic_order": "antiferromagnetic"}, "notes_on_the_results": {"notes": ["With 2% less and more volume (steps of 0.02 in ln V), and the shape and atoms relaxed, in the same magnetic order, the pressure changes by +2.97 and −2.56 GPa, which is a bulk modulus of 138 GPa. Each 1% of volume changes a by 0.18%, b by 0.21% and c by 0.42%, and the angles too.", "The r²SCAN+U gap changes by −83 meV when squeezed and by +82 meV when stretched, so dE/d ln V is 4.14 eV and dE/dP is −30.0 meV per GPa.", "The gap stays direct, so the least direct gap has nearly the same slope.", "The integral of the spin density's size, which is 0.43 μB per atom, changes by −0.51% when squeezed and by +0.52% when stretched, so d ln m/d ln V is 0.26."]}, "run_times": {"this_property": ["r²SCAN+U relaxation in a fixed cell, 9 runs (20 atoms, 168 k-points, spin-polarised): from 1.7 min (4 steps) to 2.4 min (5 steps) on 16 vCPUs (AMD EPYC), summing to 18 min.", "r²SCAN+U single point with band energies, 3 runs (20 atoms, 168 k-points, spin-polarised): from 62 s (bands at 101 k-points) to 62 s (bands at 61 k-points) on 16 vCPUs (AMD EPYC), summing to 3.1 min.", "Together these used 5.7 vCPU-hours."]}}